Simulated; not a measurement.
{"formula": "Ag2In", "space_group": "Cmcm", "property": "optical response and colour of a metal", "method": {"name": "r²SCAN", "program": "dft", "known_error": "In our tests on 21 metals, its reflectance near 633 nm missed the measured one by 4 percentage points in the median, but by 19 to 28 in copper, TiN and AuAl₂, and in an earlier test by 38 in VN."}, "notes": ["The spectrum is that of independent particles, without local fields or spin–orbit coupling. The free electrons' damping isn't calculated, but taken as 0.1 eV. The transitions between bands are smeared by 0.1 eV, and their lifetimes, which would smooth peaks and dips, are left out.", "A reflectance is a flat surface's at normal incidence, and the colour is that of its mirror reflection in daylight. They and ε are means over polarisations. The film is free-standing and has that mean ε, and the sunlight is AM1.5G. The sphere is far smaller than the wavelength, and a value for a range is a mean over photon energy. The dip is the lowest clear local minimum from 390 to 750 nm, and its place is only rough.", "r²SCAN puts the filled d bands of Ag too high, so any transitions from them begin too low, in a true metal by some tenths of an eV.", "The lowest plasmon is taken as the first energy at which ε₁ rises through zero with an ε₂ under 2, or under 5 if that zero is sharp. The strongest peak of energy loss can lie far higher. Over 8 eV ε₁ often grazes zero, so the plasmon can be many eV wide, and another zero could have counted. Its energy hasn't been tested against measurement."], "caution": "The crystal's structure or ground state is in some doubt; see the notes after the results.", "values": {"unscreened_plasma_energy_of_free_electrons_eV": 7.92, "least_unscreened_plasma_energy_over_polarisations_eV": 7.57, "polarisation_of_plasmon_and_onset": "along c", "lowest_plasmon_eV": 8.58, "interband_onset_eV": null, "reflectance_percent": {"450 nm": 70, "550 nm": 65, "633 nm": 63, "650 nm": 66}, "permittivity_at_633_nm": {"ε1": -9.5, "ε2": 16}, "dip_in_reflectance": {"wavelength_nm": 610, "reflectance_percent": 62}, "interband_ε2": {"0.5 eV": 28, "0.75 eV": 33, "1 eV": 21, "1.25 eV": 15, "1.5 eV": 14, "2 eV": 16, "3 eV": 9.8, "5 eV": 2.8}, "plasmonic_quality_−ε1/ε2_at_633_nm": 0.59, "colour_CIELAB": {"L*": 84, "a*": 0, "b*": -4, "C*": 4}, "sunlight_absorbed_by_an_opaque_piece_percent": 24, "daylight_through_a_10_nm_film_percent": 22, "width_of_hyperbolic_range_eV": 0.0, "absorption_of_a_small_sphere_in_water_um2_per_um3": {"400 to 700 nm": 13, "700 to 1350 nm": 3.3}, "mean_interband_ε2_from_800_to_2500_nm": 21}, "structure": {"cell": {"a": 8.97, "b": 5.239, "c": 4.833}, "sites": [["Ag", "8g", 0.1704, 0.1721, 0.25], ["In", "4c", 0, 0.6861, 0.25]], "relaxed_in": "r²SCAN", "starting_structure": "a calculated one from the Alexandria database"}, "ground_state": {"method": "r²SCAN", "program": "dft", "energy_above_hull_meV_per_atom": 5, "magnetic_order": "none"}, "notes_on_the_results": {"notes": ["The free electrons' plasma energy is 7.92 eV (7.6 along a, 7.6 along b and 8.6 along c). The plasmon is given for light polarised along c, where the crystal conducts best. With the transitions between bands, the lowest plasmon lies at 8.58 eV, where that polarisation's ε₁ rises through zero and ε₂, with the free electrons' part, is 1.9.", "Up to 8 eV, the mean ε₂ of the transitions between bands has a local peak of 18 at 2.2 eV. For light polarised along c, the ε₂ of the transitions between bands is already over 1 at 0.3 eV, the lowest energy that is looked at, so no onset is given. A clear window, in which it stays under 1 just above the plasmon, is looked for only where the plasmon lies under 5 eV.", "At 633 nm, by axis, ε is −4.3 + 11i along a, −10 + 23i along b and −14 + 14i along c. Depending on the polarisation, it reflects 53% along a, 65% along b and 71% along c, a contrast of 18 points.", "The absorption of a small sphere of it in water has no strong, clear peak between 0.5 and 5 eV, but rises to 171 μm² per μm³ by 5 eV. The sphere's plasmon needs ε₁ near −3.5 and a small ε₂.", "The remaining notes are on the crystal's structure and ground state.", "Learned potentials relaxed some other structures of this formula and put them higher, and DFT didn't calculate them, so one may still be lower."]}, "run_times": {"this_property": ["r²SCAN single point with independent-particle optics (6 atoms, 576 k-points, 288-point k-mesh for the optics, 86 bands, k·p interpolation between the k-points): 58 s on 4 vCPUs (AMD EPYC)."]}}